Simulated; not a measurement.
{"formula": "Sc3Zr2S8", "space_group": "C2/m", "property": "optical response and colour of a metal", "method": {"name": "r²SCAN", "program": "dft", "known_error": "In our tests on 21 metals, its reflectance near 633 nm missed the measured one by 4 percentage points in the median, but by 19 to 28 in copper, TiN and AuAl₂, and in an earlier test by 38 in VN."}, "notes": ["The spectrum is that of independent particles, without local fields or spin–orbit coupling. The free electrons' damping isn't calculated, but taken as 0.1 eV. The transitions between bands are smeared by 0.1 eV, and their lifetimes, which would smooth peaks and dips, are left out.", "A reflectance is a flat surface's at normal incidence, and the colour is that of its mirror reflection in daylight. They and ε are means over polarisations. The film is free-standing and has that mean ε, and the sunlight is AM1.5G. The sphere is far smaller than the wavelength, and a value for a range is a mean over photon energy.", "The lowest plasmon is taken as the first energy at which ε₁ rises through zero with an ε₂ under 2, or under 5 if that zero is sharp. The strongest peak of energy loss can lie far higher. Over 8 eV ε₁ often grazes zero, so the plasmon can be many eV wide, and another zero could have counted. Its energy hasn't been tested against measurement."], "values": {"unscreened_plasma_energy_of_free_electrons_eV": 1.66, "least_unscreened_plasma_energy_over_polarisations_eV": 0.96, "polarisation_of_plasmon_and_onset": "in the direction in which the crystal conducts best", "lowest_plasmon_eV": 19.3, "interband_onset_eV": null, "reflectance_percent": {"450 nm": 34, "550 nm": 31, "633 nm": 27, "650 nm": 26}, "permittivity_at_633_nm": {"ε1": 9.8, "ε2": 1.4}, "interband_ε2": {"0.5 eV": 2.2, "0.75 eV": 4.8, "1 eV": 4.7, "1.25 eV": 2.2, "1.5 eV": 1.8, "2 eV": 1.7, "3 eV": 9.1, "5 eV": 6.0}, "colour_CIELAB": {"L*": 62, "a*": -4, "b*": -5, "C*": 6}, "sunlight_absorbed_by_an_opaque_piece_percent": 73, "daylight_through_a_10_nm_film_percent": 58, "width_of_hyperbolic_range_eV": 0.19, "absorption_of_a_small_sphere_in_water_um2_per_um3": {"400 to 700 nm": 6.2, "700 to 1350 nm": 3.7}, "mean_interband_ε2_from_800_to_2500_nm": 3.3}, "structure": {"cell": {"a": 12.046, "b": 7.419, "c": 6.315, "beta": 91.31}, "sites": [["Sc", "2a", 0, 0, 0], ["Sc", "4h", 0, 0.2514, 0.5], ["Zr", "4i", 0.2692, 0, 0.006], ["S", "4i", 0.12, 0, 0.6763], ["S", "4i", 0.3868, 0, 0.3314], ["S", "8j", 0.1323, 0.236, 0.169]], "relaxed_in": "r²SCAN", "starting_structure": "a calculated one from the Alexandria database"}, "ground_state": {"method": "r²SCAN", "program": "dft", "energy_above_hull_meV_per_atom": 79, "magnetic_order": "none"}, "notes_on_the_results": {"notes": ["The free electrons' plasma energy is 1.66 eV (2.4 along b, 1.3 at 8° from a and 1.0 nearly perpendicular to the ab plane). The plasmon is given for light polarised in the direction in which the crystal conducts best. That polarisation's ε₁ first rises through zero at 0.81 eV, but with an ε₂ of 5.3 that is too damped to count as a plasmon. The lowest zero that is sharp, or has little loss, is the plasmon at 19.30 eV.", "Up to 8 eV, the mean ε₂ of the transitions between bands has local peaks of 5.4 at 0.9 eV, 9.6 at 3.4 eV and 7.0 at 6.6 eV. For light polarised in the direction in which the crystal conducts best, the ε₂ of the transitions between bands is already over 1 at 0.3 eV, the lowest energy that is looked at, so no onset is given. But it falls under 1 higher up. Counting only energies below 5 eV, it stays there longest from 1.76 eV, and that stretch ends at 1.95 eV. A clear window, in which it stays under 1 just above the plasmon, is looked for only where the plasmon lies under 5 eV.", "At 633 nm, depending on the polarisation, the reflectance runs from 24 to 30%, a contrast of 6 points.", "Between 0.5 and 5 eV, a small sphere of it in water absorbs with its most prominent peak at 1.00 eV, where its cross-section for each volume is 6.1 μm² per μm³ and ε is 2.2 + 3.6i for the polarisation that absorbs most. By 5 eV that cross-section has risen further, to 38. The sphere's plasmon needs ε₁ near −3.5 and a small ε₂.", "From 0.35 eV to 0.54 eV the crystal is hyperbolic: ε₁ is negative for one polarisation and positive for another, and in both larger in size than ε₂. The loss matters least at 0.44 eV, where ε is −16 + 8.3i along b and 7.2 + 3.8i at 13° from c. Its lower end is set by the positive ε₁, and just beyond it ε is 4.6 + 4.8i at 12° from c. Its upper end is set by the negative ε₁, and just beyond it ε is −6.1 + 6.4i along b."]}, "run_times": {"this_property": ["r²SCAN single point with independent-particle optics (13 atoms, 216 k-points, 159 bands, k·p interpolation between the k-points): 54 s on 16 vCPUs (AMD EPYC)."]}}